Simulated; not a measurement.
{"formula": "TiNi2Pd6", "space_group": "C2/m", "property": "Bader charges", "method": {"name": "r²SCAN, with Bader's analysis of the density", "program": "our DFT code", "known_error": "In our tests on over 100 crystals, our DFT code's and VASP's mean charges of an element differed by 0.01 e in the median, and by about 0.3 e at most, in perchlorates, where our DFT code's match a calculation with all the electrons."}, "notes": ["Sites are numbered by element in the order of the structure's list, and are given only where an element's atoms differ by 0.05 e or more.", "A Bader charge is not an oxidation state: in a salt it's usually smaller, and in an alloy it also counts how the atoms share the space.", "Our own script averages the atoms' charges, and gives any maximum of the density on a bond between two like atoms of a non-metal or metalloid to those atoms.", "Electrons between the atoms, as in an electride, count as an atom's unless the density has a maximum there.", "The remaining notes are on the crystal's structure and ground state.", "r²SCAN can give a metal moments that are too large, or that the real one lacks, and can choose the wrong order."], "caution": "The crystal's structure or ground state is in some doubt; see the notes after the results.", "values": {"mean_charges_e": {"Ti": 1.58, "Ni": 0.12, "Pd": -0.3}, "charges_of_unlike_sites_e": {"Pd1": -0.27, "Pd2": -0.13, "Pd3": -0.51}, "mean_basin_volumes_Å3": {"Ti": 9.2, "Ni": 11.7, "Pd": 15.6}}, "structure": {"cell": {"a": 8.444, "b": 3.888, "c": 8.016, "beta": 106.43}, "sites": [["Ti", "2a", 0, 0, 0], ["Ni", "4i", 0.332, 0, 0.774], ["Pd", "4i", 0.0024, 0, 0.3199], ["Pd", "4i", 0.3335, 0, 0.4443], ["Pd", "4i", 0.3349, 0, 0.1057]], "relaxed_in": "r²SCAN", "starting_structure": "a calculated one from the Alexandria database"}, "ground_state": {"method": "r²SCAN", "program": "our DFT code", "energy_above_hull_meV_per_atom": 83, "magnetic_order": "ferromagnetic", "kind_of_order_is_decided_in_this_method": false}, "notes_on_the_results": {"notes": ["The remaining notes are on the crystal's structure and ground state.", "The magnetic order is undecided, since the lowest states are too close to rank with confidence."]}, "run_times": {"this_property": ["Our DFT code, r²SCAN single point with Bader charges (9 atoms, 784 k-points, spin-polarised): 84 s on 16 vCPUs (Intel Xeon)."]}}